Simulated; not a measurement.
{"formula": "MgNi2Sn", "space_group": "Fm-3m", "property": "relaxed structure and formation energy", "method": {"name": "r²SCAN", "program": "dft", "known_error": "On alloys and other crystals with few anions or none in our tests, it missed measured formation enthalpies by 0.05 eV per atom and volumes by 1.5% on average. Its competing phases and elements may have used one too. Put on one zero, their energies agreed within 0.13 meV per atom in nine of ten, but about one magnetic run in fifty ended in another state."}, "notes": ["A learned potential took the relaxation's first steps, and DFT finished it. No distortion of lower symmetry was looked for, except any that an order of spins or orbitals brings, so the crystal may be unstable against one.", "The values with spin–orbit coupling rest on a further run, with no atom moved. All the others leave it out.", "The hull is built from a list of measured and predicted phases of these elements, in the same method. Most of those were relaxed by a learned potential and then loosely by DFT, which in a few left the potential's cell as it was.", "In our tests the cohesive energies of 22 transition metals missed by 0.4 eV per atom on average, and a compound carries its elements' errors in proportion.", "The states at the Fermi level are averaged over about 0.1 eV.", "The formation energy is relative to hcp Mg, ferromagnetic fcc Ni and grey Sn.", "Our list of phases has no other structure of this formula, so none was compared.", "r²SCAN puts grey tin, the reference for Sn, about 0.1 eV per atom too far below white tin, the metal (against the real difference in Mehl et al., arXiv:2010.07168). So a metal's formation energy can be about 0.1 eV too high for each Sn atom, as our fit to measured intermetallics also finds, with a wide scatter. That changes its energy above the hull only where elemental Sn is a competing phase."], "values": {"formation_energy_eV_per_atom": -0.233, "energy_above_hull_meV_per_atom": 14, "cohesive_energy_eV_per_atom": 3.8, "band_gap_eV": 0.0, "states_at_fermi_level_per_eV_per_atom": 0.48, "unenhanced_sommerfeld_coefficient_mJ_per_K2_per_mol_of_atoms": 1.13, "density_g_per_cm3": 7.58, "volume_Å3_per_atom": 14.25, "magnetic_order": "none", "formation_energy_with_spin_orbit_eV_per_atom": -0.231, "band_gap_with_spin_orbit_eV": 0.0, "states_at_fermi_level_with_spin_orbit_per_eV_per_atom": 0.48, "dimensions_of_bonding": 3, "is_polar": false, "nearest_neighbours_Å": {"Mg–Ni": 2.65, "Ni–Sn": 2.65}, "neighbours": {"Mg": "8 Ni at 2.65 Å and 6 Sn at 3.05 Å", "Ni": "4 Sn at 2.65 Å, 4 Mg at 2.65 Å and 6 Ni at 3.05 Å", "Sn": "8 Ni at 2.65 Å and 6 Mg at 3.05 Å"}, "lowest_mixture_of_other_formulas": [{"formula": "Mg2Ni3Sn2", "space_group": "R3m", "share_of_atoms": 0.656, "formation_energy_eV_per_atom": -0.277, "structure_is_from": "OQMD"}, {"formula": "MgNi2", "space_group": "P6_3/mmc", "share_of_atoms": 0.188, "formation_energy_eV_per_atom": -0.167, "structure_is_from": "the Materials Project"}, {"formula": "Ni3Sn2", "space_group": "Pnma", "share_of_atoms": 0.156, "formation_energy_eV_per_atom": -0.215, "structure_is_from": "the Materials Project"}], "energy_above_that_mixture_meV_per_atom": 14}, "measured": ["Measured at an unlisted temperature: a = 6.097 Å (Metallwirtschaft, Metallwissenschaft, Metalltechnik 16, 640, 1937; COD 1522736). Cells that old were often given in kX units, and so may be 0.2% too short. The relaxed volume is 0.6% larger.", "Measured: volume 14.17 Å³/atom (diffraction)."], "structure": {"cell": {"a": 6.11}, "sites": [["Mg", "4a", 0, 0, 0], ["Ni", "8c", 0.25, 0.25, 0.25], ["Sn", "4b", 0.5, 0.5, 0.5]], "relaxed_in": "r²SCAN", "before_relaxation": {"source": "a measured one from the Crystallography Open Database", "space_group": "Fm-3m", "cell": {"a": 6.097}, "sites": [["Mg", "4a", 0, 0, 0], ["Ni", "8c", 0.25, 0.25, 0.25], ["Sn", "4b", 0.5, 0.5, 0.5]]}}, "notes_on_the_results": {"notes": ["The relaxed crystal is itself among the listed phases, one from the Materials Project, and the Materials Project or the COD lists a sample in its space group.", "No lower state came from starting with parallel spins."]}, "run_times": {"relaxation_and_ground_state": ["r²SCAN single point, 4 runs (4 atoms): from 4 s to 5 s (both of those: 8×8×8 k-mesh, spin-polarised, light settings) on 4 vCPUs, summing to 18 s.", "r²SCAN relaxation, 2 runs (4 atoms): 7 s (9×9×9 k-mesh, 4 steps) and 8 s (15×15×15 k-mesh, 2 steps) on 4 vCPUs (AMD EPYC).", "r²SCAN single point with band energies (4 atoms, 9×9×9 k-mesh, bands at 132 k-points): 7 s on 4 vCPUs (Intel Xeon).", "r²SCAN single point with density of states (4 atoms, 13×13×13 k-mesh): 7 s on 4 vCPUs (AMD EPYC).", "r²SCAN+SOC single point with density of states (4 atoms, 13×13×13 k-mesh): 9 s on 16 vCPUs (AMD EPYC).", "Together these used 5.5 vCPU-minutes."]}}